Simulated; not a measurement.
{"formula": "LaIr3Ge2", "space_group": "P6/mmm", "property": "Bader charges", "method": {"name": "r²SCAN, with Bader's analysis of the density", "program": "our DFT code", "known_error": "In our tests on over 100 crystals, our DFT code's and VASP's mean charges of an element differed by 0.01 e in the median, and by about 0.3 e at most, in perchlorates, where our DFT code's match a calculation with all the electrons."}, "notes": ["A Bader charge is not an oxidation state: in a salt it's usually smaller, and in an alloy it also counts how the atoms share the space.", "Our own script averages the atoms' charges, and gives any maximum of the density on a bond between two like atoms of a non-metal or metalloid to those atoms.", "Electrons between the atoms, as in an electride, count as an atom's unless the density has a maximum there.", "The values leave out spin–orbit coupling."], "values": {"mean_charges_e": {"La": 1.71, "Ir": -0.83, "Ge": 0.39}, "mean_basin_volumes_Å3": {"La": 20.2, "Ir": 20.1, "Ge": 12.9}}, "structure": {"cell": {"a": 5.688, "c": 3.79}, "sites": [["La", "1a", 0, 0, 0], ["Ir", "3g", 0.5, 0, 0.5], ["Ge", "2c", "1/3", "2/3", 0]], "relaxed_in": "r²SCAN", "starting_structure": "a calculated one from the Materials Project"}, "ground_state": {"method": "r²SCAN", "program": "our DFT code", "energy_above_hull_meV_per_atom": 9, "magnetic_order": "none"}, "run_times": {"this_property": ["Our DFT code, r²SCAN single point with Bader charges (6 atoms, 1,053 k-points): 8 s on 4 vCPUs (AMD EPYC)."]}}